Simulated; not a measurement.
{"series": "On InF₃(01-12), one In atom takes one HCOO after another", "what_changes": "their number", "about": "These values are gathered from the members' own records, and the series may have further members that aren't given here. A pair of members is compared in the methods that have both. The methods disagree on it if two put it in opposite orders, each by more than any stated margin, and it's otherwise too close to tell if one is within that margin. Signs are counted likewise. A percentage is null where the mean size is within the margin. Agreement between methods doesn't show that they're right.", "quantities": [{"quantity": "the energy to take up the last ligand from its acid, in eV", "methods_and_checks": ["A model of a step in thermal atomic layer etching. Materials and reagents are varied systematically, so this pair needn't be a known or workable etch. Each value is the energy of its equation's right side less the left, so a large positive one is a very unfavourable step. What isn't in square brackets is a gas. Each gas is the one written molecule, though some would condense or form dimers, as those of Al and Ga do strongly. Plane-wave PAW DFT, with no zero-point terms. Learned potentials proposed the structures, r²SCAN+rVV10 converged them, and any other method is a single point on those. RPBE has no dispersion term, so can put a state that dispersion binds, as it does a large adsorbed molecule, far too high. This sort missed our check against the temperatures at which chlorosilanes and TiCl₄ begin to etch fluoride powders, which tests only an order. Over 17 cases, the energy of an atom's whole removal from one flat face in r²SCAN+rVV10 put 28 of 38 like pairs (74%) in the measured order, where the mark was 75% and chance gives 50%. Those cases rest on seven slabs, and no other ligand or sort of surface was tested. With two or more ligands on the atom, one search alone can miss a far lower form. "], "members": [{"member": "1", "note": "[surface] + HCOOH → [In with 1 HCOO] + HF.", "r²SCAN+rVV10": -0.64, "HSE06-D3(BJ)": -0.67, "rev-vdW-DF2": -0.59, "RPBE": -0.3, "ωB97M-V": -0.65}, {"member": "2", "note": "[In with 1 HCOO] + HCOOH → [In with 2 HCOO] + HF. By a learned potential, the surface with 2 HCOO on its In atom and 2 F fewer is metastable by about 0.6 eV.", "r²SCAN+rVV10": -0.17, "HSE06-D3(BJ)": -0.08, "rev-vdW-DF2": -0.1, "RPBE": 0.41, "ωB97M-V": -0.16}, {"member": "3", "note": "[In with 2 HCOO] + HCOOH → [In with 3 HCOO] + HF. By a learned potential, the surface with 3 HCOO on its In atom and 3 F fewer is metastable by about 0.7 eV.", "r²SCAN+rVV10": 0.1, "HSE06-D3(BJ)": 0.11, "rev-vdW-DF2": 0.13, "RPBE": 0.58, "ωB97M-V": 0.1}], "agreement": {"margin": 0.03, "all methods but RPBE": {"on_each_member's_sign": {"agree": 3, "disagree": 0}, "on_each_pair's_order": {"agree": 3, "disagree": 0}}, "all methods": {"on_each_member's_sign": {"agree": 2, "disagree": 1}, "on_each_pair's_order": {"agree": 3, "disagree": 0}}, "HSE06-D3(BJ) against r²SCAN+rVV10": {"on_each_member's_sign": {"agree": 3, "disagree": 0}, "on_each_pair's_order": {"agree": 3, "disagree": 0}, "mean_difference": 0.0233, "mean_absolute_difference_as_percent_of_the_mean_size": 14.3, "mean_absolute_difference_in_changes_between_members_as_percent_of_their_mean_size": 16.2}, "rev-vdW-DF2 against r²SCAN+rVV10": {"on_each_member's_sign": {"agree": 3, "disagree": 0}, "on_each_pair's_order": {"agree": 3, "disagree": 0}, "mean_difference": 0.05, "mean_absolute_difference_as_percent_of_the_mean_size": 16.5, "mean_absolute_difference_in_changes_between_members_as_percent_of_their_mean_size": 5.4}, "ωB97M-V against r²SCAN+rVV10": {"on_each_member's_sign": {"agree": 3, "disagree": 0}, "on_each_pair's_order": {"agree": 3, "disagree": 0}, "mean_difference": 0.0, "mean_absolute_difference_as_percent_of_the_mean_size": 2.2, "mean_absolute_difference_in_changes_between_members_as_percent_of_their_mean_size": 2.7}, "RPBE against r²SCAN+rVV10": {"on_each_member's_sign": {"agree": 2, "disagree": 1}, "on_each_pair's_order": {"agree": 3, "disagree": 0}, "mean_difference": 0.467, "mean_absolute_difference_as_percent_of_the_mean_size": 153.8, "mean_absolute_difference_in_changes_between_members_as_percent_of_their_mean_size": 32.4}}}, {"quantity": "the energy for the atom to leave with its ligands, in eV", "methods_and_checks": ["A model of a step in thermal atomic layer etching. Materials and reagents are varied systematically, so this pair needn't be a known or workable etch. Each value is the energy of its equation's right side less the left, so a large positive one is a very unfavourable step. What isn't in square brackets is a gas. Each gas is the one written molecule, though some would condense or form dimers, as those of Al and Ga do strongly. Plane-wave PAW DFT, with no zero-point terms. Learned potentials proposed the structures, r²SCAN+rVV10 converged them, and any other method is a single point on those. RPBE has no dispersion term, so can put a state that dispersion binds, as it does a large adsorbed molecule, far too high. This sort missed our check against the temperatures at which chlorosilanes and TiCl₄ begin to etch fluoride powders, which tests only an order. Over 17 cases, the energy of an atom's whole removal from one flat face in r²SCAN+rVV10 put 28 of 38 like pairs (74%) in the measured order, where the mark was 75% and chance gives 50%. Those cases rest on seven slabs, and no other ligand or sort of surface was tested. With two or more ligands on the atom, one search alone can miss a far lower form. "], "members": [{"member": "1", "note": "[In with 1 HCOO] → [vacancy] + InF₂(HCOO).", "r²SCAN+rVV10": 4.86, "HSE06-D3(BJ)": 4.48, "rev-vdW-DF2": 3.88, "RPBE": 2.36, "ωB97M-V": 4.71}, {"member": "2", "note": "[In with 2 HCOO] → [vacancy] + InF(HCOO)₂. By a learned potential, the surface with 2 HCOO on its In atom and 2 F fewer is metastable by about 0.6 eV.", "r²SCAN+rVV10": 4.55, "HSE06-D3(BJ)": 4.12, "rev-vdW-DF2": 3.58, "RPBE": 1.69, "ωB97M-V": 4.42}, {"member": "3", "note": "[In with 3 HCOO] → [vacancy] + In(HCOO)₃. By a learned potential, the surface with 3 HCOO on its In atom and 3 F fewer is metastable by about 0.7 eV.", "r²SCAN+rVV10": 4.04, "HSE06-D3(BJ)": 3.66, "rev-vdW-DF2": 3.13, "RPBE": 0.95, "ωB97M-V": 3.95}], "agreement": {"margin": 0.03, "all methods but RPBE": {"on_each_member's_sign": {"agree": 3, "disagree": 0}, "on_each_pair's_order": {"agree": 3, "disagree": 0}}, "all methods": {"on_each_member's_sign": {"agree": 3, "disagree": 0}, "on_each_pair's_order": {"agree": 3, "disagree": 0}}, "HSE06-D3(BJ) against r²SCAN+rVV10": {"on_each_member's_sign": {"agree": 3, "disagree": 0}, "on_each_pair's_order": {"agree": 3, "disagree": 0}, "mean_difference": -0.397, "mean_absolute_difference_as_percent_of_the_mean_size": 8.8, "mean_absolute_difference_in_changes_between_members_as_percent_of_their_mean_size": 6.1}, "rev-vdW-DF2 against r²SCAN+rVV10": {"on_each_member's_sign": {"agree": 3, "disagree": 0}, "on_each_pair's_order": {"agree": 3, "disagree": 0}, "mean_difference": -0.953, "mean_absolute_difference_as_percent_of_the_mean_size": 21.3, "mean_absolute_difference_in_changes_between_members_as_percent_of_their_mean_size": 8.5}, "ωB97M-V against r²SCAN+rVV10": {"on_each_member's_sign": {"agree": 3, "disagree": 0}, "on_each_pair's_order": {"agree": 3, "disagree": 0}, "mean_difference": -0.123, "mean_absolute_difference_as_percent_of_the_mean_size": 2.8, "mean_absolute_difference_in_changes_between_members_as_percent_of_their_mean_size": 7.3}, "RPBE against r²SCAN+rVV10": {"on_each_member's_sign": {"agree": 3, "disagree": 0}, "on_each_pair's_order": {"agree": 3, "disagree": 0}, "mean_difference": -2.82, "mean_absolute_difference_as_percent_of_the_mean_size": 62.8, "mean_absolute_difference_in_changes_between_members_as_percent_of_their_mean_size": 72.0}}}, {"quantity": "the energy of the whole removal from this site, in eV", "methods_and_checks": ["A model of a step in thermal atomic layer etching. Materials and reagents are varied systematically, so this pair needn't be a known or workable etch. Each value is the energy of its equation's right side less the left, so a large positive one is a very unfavourable step. What isn't in square brackets is a gas. Each gas is the one written molecule, though some would condense or form dimers, as those of Al and Ga do strongly. Plane-wave PAW DFT, with no zero-point terms. Learned potentials proposed the structures, r²SCAN+rVV10 converged them, and any other method is a single point on those. RPBE has no dispersion term, so can put a state that dispersion binds, as it does a large adsorbed molecule, far too high. This sort missed our check against the temperatures at which chlorosilanes and TiCl₄ begin to etch fluoride powders, which tests only an order. Over 17 cases, the energy of an atom's whole removal from one flat face in r²SCAN+rVV10 put 28 of 38 like pairs (74%) in the measured order, where the mark was 75% and chance gives 50%. Those cases rest on seven slabs, and no other ligand or sort of surface was tested. With two or more ligands on the atom, one search alone can miss a far lower form. "], "members": [{"member": "1", "note": "[surface] + HCOOH → [vacancy] + InF₂(HCOO) + HF.", "r²SCAN+rVV10": 4.21, "HSE06-D3(BJ)": 3.81, "rev-vdW-DF2": 3.29, "RPBE": 2.06, "ωB97M-V": 4.06}, {"member": "2", "note": "[surface] + 2 HCOOH → [vacancy] + InF(HCOO)₂ + 2 HF.", "r²SCAN+rVV10": 3.73, "HSE06-D3(BJ)": 3.37, "rev-vdW-DF2": 2.88, "RPBE": 1.8, "ωB97M-V": 3.61}, {"member": "3", "note": "[surface] + 3 HCOOH → [vacancy] + In(HCOO)₃ + 3 HF.", "r²SCAN+rVV10": 3.33, "HSE06-D3(BJ)": 3.02, "rev-vdW-DF2": 2.56, "RPBE": 1.63, "ωB97M-V": 3.24}], "agreement": {"margin": 0.03, "all methods but RPBE": {"on_each_member's_sign": {"agree": 3, "disagree": 0}, "on_each_pair's_order": {"agree": 3, "disagree": 0}}, "all methods": {"on_each_member's_sign": {"agree": 3, "disagree": 0}, "on_each_pair's_order": {"agree": 3, "disagree": 0}}, "HSE06-D3(BJ) against r²SCAN+rVV10": {"on_each_member's_sign": {"agree": 3, "disagree": 0}, "on_each_pair's_order": {"agree": 3, "disagree": 0}, "mean_difference": -0.357, "mean_absolute_difference_as_percent_of_the_mean_size": 9.5, "mean_absolute_difference_in_changes_between_members_as_percent_of_their_mean_size": 10.2}, "rev-vdW-DF2 against r²SCAN+rVV10": {"on_each_member's_sign": {"agree": 3, "disagree": 0}, "on_each_pair's_order": {"agree": 3, "disagree": 0}, "mean_difference": -0.847, "mean_absolute_difference_as_percent_of_the_mean_size": 22.5, "mean_absolute_difference_in_changes_between_members_as_percent_of_their_mean_size": 17.0}, "ωB97M-V against r²SCAN+rVV10": {"on_each_member's_sign": {"agree": 3, "disagree": 0}, "on_each_pair's_order": {"agree": 3, "disagree": 0}, "mean_difference": -0.12, "mean_absolute_difference_as_percent_of_the_mean_size": 3.2, "mean_absolute_difference_in_changes_between_members_as_percent_of_their_mean_size": 6.8}, "RPBE against r²SCAN+rVV10": {"on_each_member's_sign": {"agree": 3, "disagree": 0}, "on_each_pair's_order": {"agree": 3, "disagree": 0}, "mean_difference": -1.93, "mean_absolute_difference_as_percent_of_the_mean_size": 51.3, "mean_absolute_difference_in_changes_between_members_as_percent_of_their_mean_size": 51.1}}}, {"quantity": "the energy of the whole removal from the bulk crystal, in eV", "methods_and_checks": ["A model of a step in thermal atomic layer etching. Materials and reagents are varied systematically, so this pair needn't be a known or workable etch. Each value is the energy of its equation's right side less the left, so a large positive one is a very unfavourable step. What isn't in square brackets is a gas. Each gas is the one written molecule, though some would condense or form dimers, as those of Al and Ga do strongly. Plane-wave PAW DFT, with no zero-point terms. Learned potentials proposed the structures, r²SCAN+rVV10 converged them, and any other method is a single point on those. RPBE has no dispersion term, so can put a state that dispersion binds, as it does a large adsorbed molecule, far too high. This sort missed our check against the temperatures at which chlorosilanes and TiCl₄ begin to etch fluoride powders, which tests only an order. Over 17 cases, the energy of an atom's whole removal from one flat face in r²SCAN+rVV10 put 28 of 38 like pairs (74%) in the measured order, where the mark was 75% and chance gives 50%. Those cases rest on seven slabs, and no other ligand or sort of surface was tested. With two or more ligands on the atom, one search alone can miss a far lower form. "], "members": [{"member": "1", "note": "[In's share of the crystal] + HCOOH → InF₂(HCOO) + HF.", "r²SCAN+rVV10": 3.02, "HSE06-D3(BJ)": 2.73, "rev-vdW-DF2": 2.38, "RPBE": 1.52, "ωB97M-V": 2.89}, {"member": "2", "note": "[In's share of the crystal] + 2 HCOOH → InF(HCOO)₂ + 2 HF.", "r²SCAN+rVV10": 2.54, "HSE06-D3(BJ)": 2.29, "rev-vdW-DF2": 1.97, "RPBE": 1.25, "ωB97M-V": 2.44}, {"member": "3", "note": "[In's share of the crystal] + 3 HCOOH → In(HCOO)₃ + 3 HF.", "r²SCAN+rVV10": 2.14, "HSE06-D3(BJ)": 1.94, "rev-vdW-DF2": 1.65, "RPBE": 1.09, "ωB97M-V": 2.08}], "agreement": {"margin": 0.03, "all methods but RPBE": {"on_each_member's_sign": {"agree": 3, "disagree": 0}, "on_each_pair's_order": {"agree": 3, "disagree": 0}}, "all methods": {"on_each_member's_sign": {"agree": 3, "disagree": 0}, "on_each_pair's_order": {"agree": 3, "disagree": 0}}, "HSE06-D3(BJ) against r²SCAN+rVV10": {"on_each_member's_sign": {"agree": 3, "disagree": 0}, "on_each_pair's_order": {"agree": 3, "disagree": 0}, "mean_difference": -0.247, "mean_absolute_difference_as_percent_of_the_mean_size": 9.6, "mean_absolute_difference_in_changes_between_members_as_percent_of_their_mean_size": 10.2}, "rev-vdW-DF2 against r²SCAN+rVV10": {"on_each_member's_sign": {"agree": 3, "disagree": 0}, "on_each_pair's_order": {"agree": 3, "disagree": 0}, "mean_difference": -0.567, "mean_absolute_difference_as_percent_of_the_mean_size": 22.1, "mean_absolute_difference_in_changes_between_members_as_percent_of_their_mean_size": 17.0}, "ωB97M-V against r²SCAN+rVV10": {"on_each_member's_sign": {"agree": 3, "disagree": 0}, "on_each_pair's_order": {"agree": 3, "disagree": 0}, "mean_difference": -0.0967, "mean_absolute_difference_as_percent_of_the_mean_size": 3.8, "mean_absolute_difference_in_changes_between_members_as_percent_of_their_mean_size": 8.0}, "RPBE against r²SCAN+rVV10": {"on_each_member's_sign": {"agree": 3, "disagree": 0}, "on_each_pair's_order": {"agree": 3, "disagree": 0}, "mean_difference": -1.28, "mean_absolute_difference_as_percent_of_the_mean_size": 49.9, "mean_absolute_difference_in_changes_between_members_as_percent_of_their_mean_size": 51.1}}}]}